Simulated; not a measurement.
{"formula": "Cs2AgPdF6", "space_group": "Fm-3m", "property": "plasma frequency and Fermi velocity", "method": {"name": "r²SCAN", "program": "The DFT code and BoltzTraP2 26.3.1", "known_error": "In our tests on 28 metals, its plasma frequencies missed the measured ones by 13% in the median and were mostly too high, most of all in the magnets Fe and FeSn, at 1.7 and 2.6 times the measured."}, "notes": ["BoltzTraP2 interpolated the bands from 286 irreducible k-points. The sums over the Fermi surface are at 300 K, without spin–orbit coupling. The plasma frequency is Drude's, unscreened. All electrons are taken to have one mean free path λ, which isn't calculated. Correlations that make electrons heavier are left out.", "These are the figures of the magnetic order that is given, and can change much with that order.", "The remaining notes are on the crystal's structure and ground state.", "Without a U, r²SCAN can turn an insulating oxide or halide with moments into a metal.", "r²SCAN can give a metal moments that are too large, or that the real one lacks, and can choose the wrong order."], "caution": "The crystal's structure or ground state is in some doubt; see the notes after the results.", "structure": {"cell": {"a": 8.83}, "sites": [["Cs", "8c", 0.25, 0.25, 0.25], ["Ag", "4a", 0, 0, 0], ["Pd", "4b", 0.5, 0.5, 0.5], ["F", "24e", 0.2645, 0, 0]], "relaxed_in": "r²SCAN", "starting_structure": "a calculated one from the Alexandria database"}, "values": {"plasma_frequency_eV": 1.78, "rms_fermi_velocity_1e5_m_per_s": 3.79, "resistivity_times_mean_free_path_1e-16_ohm_m2": 61.1, "spin_polarisation_of_current_percent": 100}, "ground_state": {"method": "r²SCAN", "program": "dft", "energy_above_hull_meV_per_atom": 0, "magnetic_order": "ferromagnetic"}, "notes_on_the_results": {"notes": ["The mean plasma frequency is 1.78 eV for the majority spin and 0.00 eV for the minority spin, which add in squares. In these sums the two spins have 0.15 and 0.00 states per eV and atom. With one relaxation time, the current's spin polarisation is 100%, in favour of the majority spin.", "The remaining notes are on the crystal's structure and ground state.", "The Pd ions lie on a symmetry axis and, by a rough count from the net moment, may have their d level partly filled. Uniform strains that split it led to no clearly lower state, but no run started from a Jahn–Teller distortion that alternates from ion to ion. So r²SCAN could have missed a gap that needs such a distortion, or an order of the orbitals or charges."]}, "run_times": {"this_property": ["r²SCAN single point with band energies (10 atoms, 8×8×8 k-mesh, bands at 22 k-points, spin-polarised): 31 s on 4 vCPUs (Intel Xeon).", "r²SCAN single point with band energies, 6 runs (10 atoms, 8×8×8 k-mesh, spin-polarised): from 11 s (bands at 120 k-points) to 42 s (bands at 320 k-points) on 16 vCPUs (Intel Xeon), summing to 2.4 min.", "BoltzTraP2, band interpolation and Boltzmann transport, 4 runs (10 atoms, 2 bands): from 4 s (22 irreducible k-points) to 4 s (286 irreducible k-points) on 4 vCPUs (AMD EPYC), summing to 16 s.", "Together these used 42 vCPU-minutes."]}}